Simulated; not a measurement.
{"formula": "Sr4CuRu3O12", "space_group": "Im-3m", "property": "band gap", "method": {"name": "HSE06, without phonons or spin–orbit coupling", "program": "dft", "known_error": "In our tests HSE06 left no gap in two magnets that are measured to have one of about 1 eV or more."}, "notes": ["The calculation keeps the crystal's symmetry, so it could miss a gap that needs orbitals or charges to order, or atoms to pair.", "Spin–orbit coupling, which is left out, can open a gap in a partly filled 4d or 5d shell.", "The remaining notes are on the crystal's structure and ground state.", "r²SCAN binds monovalent Cu in oxides too weakly against divalent Cu and the metal, by about 0.1 eV for each Cu atom in our test against measurement. So it makes Cu₂O unstable against CuO and Cu, though the real one is stable.", "Without a U, r²SCAN can turn an insulating oxide or halide with moments into a metal.", "r²SCAN can give a metal moments that are too large, or that the real one lacks, and can choose the wrong order."], "caution": "The crystal's structure or ground state is in some doubt; see the notes after the results.", "values": {"band_gap_eV": 0.0}, "structure": {"cell": {"a": 7.862}, "sites": [["Sr", "8c", 0.25, 0.25, 0.25], ["Cu", "2a", 0, 0, 0], ["Ru", "6b", 0, 0.5, 0.5], ["O", "12d", 0.25, 0, 0.5], ["O", "12e", 0.2567, 0, 0]], "relaxed_in": "r²SCAN", "starting_structure": "a calculated one from the Alexandria database"}, "ground_state": {"method": "r²SCAN", "program": "dft", "energy_above_hull_meV_per_atom": 32, "band_gap_eV": 0.0, "magnetic_order": "antiferromagnetic"}, "notes_on_the_results": {"notes": ["The remaining notes are on the crystal's structure and ground state.", "The ground state leaves out spin–orbit coupling, which is strong on Ru, and can change or remove the moments, and with them the order and any gap."]}, "run_times": {"this_property": ["HSE06 single point with band energies, 2 runs (40 atoms, 32 k-points, bands at 2 k-points, spin-polarised): 6.3 to 23 min each on 32 vCPUs.", "PBEsol+U single point, 3 runs (40 atoms, 2×2×2 k-mesh, spin-polarised): 56 s to 5.2 min each on 4 vCPUs (Intel Xeon), summing to 9.5 min.", "PBEsol+U single point (40 atoms, 2×2×2 k-mesh, spin-polarised): 2.8 min on 16 vCPUs (AMD EPYC).", "PBEsol+U search for the lowest filling of the orbitals (40 atoms, 2×2×2 k-mesh, spin-polarised, light settings): 11 min on 16 vCPUs (AMD EPYC).", "PBEsol+U single point, 3 runs (40 atoms, 2×2×2 k-mesh, spin-polarised): 37 s to 1.8 min each on 4 vCPUs (Intel Xeon), summing to 3.2 min.", "Together these used 20 vCPU-hours."]}}